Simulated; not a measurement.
{"formula": "Ag2MgGeS4", "space_group": "I-4", "property": "point defect", "of": {"defect": "Ge on Mg's site"}, "method": {"name": "HSE06 supercell at one k-point, with the atoms held where r²SCAN left them after a search in PBEsol, and corrected for its size", "program": "VASP 6.6.1, with our DFT code for the band gap and the permittivities, and pydefect 0.10.1 for the correction", "known_error": "This sort of defect wasn't checked systematically, but donors' levels deeper than 0.1 eV were 0.3 eV from measured ones on average, and anion vacancies' 0.5 eV."}, "notes": ["Charges from +2 to 0 were calculated, in a supercell of 48 atoms whose images lie 10.6 Å apart. There, at one mean-value k-point, away from Γ, VASP relaxed ten defect structures with PBEsol, and then, with r²SCAN, the best at each charge that the defect held. A relaxation stops, often at its first step in the second functional, once it is predicted to gain under 4 meV more in the first or 8 meV in the second, and that gain is counted. One that runs out of steps may have up to 50 meV left. The size correction (after Kumagai and Oba) uses a static permittivity of 7.9 to 8.3 by axis.", "Only the nearest neighbours are listed, so longer bonds may be left out.", "The remaining notes are on the crystal's structure and ground state.", "r²SCAN puts Cu's and Ag's filled d levels too high, so such a compound's gap is typically 0.6 to 1.1 eV too narrow, and can close."], "caution": "Some of these results are doubtful; see the notes after them.", "values": {"host_band_gap_eV": 2.43, "stable_charges": [2, 0], "further_charges_may_be_stable": true, "transition_levels": [{"charges": "+2/0", "above_valence_band_eV": 1.12, "below_conduction_band_eV": 1.3}]}, "structure": {"cell": {"a": 5.754, "c": 10.812}, "sites": [["Ag", "2a", 0, 0, 0], ["Ag", "2c", 0, 0.5, 0.25], ["Mg", "2b", 0, 0, 0.5], ["Ge", "2d", 0, 0.5, 0.75], ["S", "8g", 0.217, 0.2689, 0.6314]], "relaxed_in": "r²SCAN", "starting_structure": "a calculated one, made by putting other elements into a structure from the Materials Project or the Crystallography Open Database and relaxing it with the learned potential PET-OMat"}, "ground_state": {"method": "r²SCAN", "program": "our DFT code", "energy_above_hull_meV_per_atom": 3, "magnetic_order": "none"}, "notes_on_the_results": {"notes": ["VASP then ran HSE06 on three of the defect's structures and on the perfect cell, with the atoms held. Those are the states that were stable in r²SCAN or might become so, and the hybrid hasn't tested any other charge. The valence-band top is the perfect cell's highest level, moved by r²SCAN's step from its k-point to the true top, and the gap of 2.4 eV is HSE06's by our DFT code.", "As the Fermi level rises through the gap, the defect's charge goes from +2 to 0. (+2/0) lies 1.12 eV above the valence-band top and 1.30 eV below the conduction-band bottom. It takes more than one electron at once, but there the charge +1 lies 0.02 eV higher, so near that a negative U isn't shown. No negative state was found to be stable in the gap.", "Counting from the valence-band top, the study from r²SCAN's energies, in the same gap, has (+2/+1) at 1.07 eV; (+1/0) at 1.10 eV.", "At a charge of +2, it has 4 S at 2.28 Å, where Mg had 4 S at 2.44 Å. At a charge of 0, it has 4 S at 2.53 to 2.65 Å, where Mg had 4 S at 2.44 Å, and lies 0.4 Å off the site.", "No run was made at a negative charge, since the search stops where PBEsol shows no level of the defect's own for more electrons, so such a state isn't ruled out.", "HSE06 often makes so wide a gap too narrow, by a few tenths of an eV or, in the widest, by over 2 eV, so levels may lie further from one edge or both than is given, and one just inside the true gap may be missed."]}, "run_times": {"this_property": ["Our DFT code, r²SCAN single point (8 atoms, 4×4×4 k-mesh): 7 s on 4 vCPUs (AMD EPYC).", "Our DFT code, HSE06 single point with band energies (8 atoms, 4×4×4 k-mesh, bands at 1 k-point): 36 s on 16 vCPUs (AMD EPYC).", "Our DFT code, r²SCAN single point with band energies (8 atoms, 5×5×5 k-mesh, bands at 4 k-points): 7 s on 4 vCPUs (AMD EPYC).", "Our DFT code, r²SCAN DFPT Γ-point phonons, permittivity and Born charges with their ground state (8 atoms, 75 k-points, further k-points of its own for the field's response): 33 s on 16 vCPUs (AMD EPYC).", "pydefect, finite-size charge corrections, 10 runs: 1 to 2 s each on 4 vCPUs, summing to 19 s.", "Its runs, timed or not, include those on the perfect crystal, and the semilocal search for the defect's structures."]}}